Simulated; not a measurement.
{"formula": "Cu6Sn5", "space_group": "C2/c", "property": "Raman spectrum", "method": {"name": "harmonic modes at Γ, from force constants by perturbation theory in r²SCAN", "program": "The DFT code, with our own scripts for the modes and their symmetries", "known_error": "In our tests on 8 metals, half of 23 measured Raman lines were met within 2.1%, but three were 13 to 15% off."}, "notes": ["The lines' areas aren't calculated.", "The k-points can move a metal's low modes far: in our tests a denser mesh raised one by half in one metal, and made a large imaginary one real in another.", "The values leave out spin–orbit coupling.", "The remaining notes are on the crystal's structure and ground state.", "r²SCAN puts grey tin, the reference for Sn, about 0.1 eV per atom too far below white tin, the metal (against the real difference in Mehl et al., arXiv:2010.07168). So a metal's formation energy can be about 0.1 eV too high for each Sn atom, as our fit to measured intermetallics also finds, with a wide scatter. That changes its energy above the hull only where elemental Sn is a competing phase."], "caution": "Some of these results are doubtful; see the notes after them.", "structure": {"cell": {"a": 10.985, "b": 7.276, "c": 9.831, "beta": 98.58}, "sites": [["Cu", "4a", 0, 0, 0], ["Cu", "4e", 0, 0.1613, 0.25], ["Cu", "8f", 0.1013, 0.4749, 0.2034], ["Cu", "8f", 0.1938, 0.0047, 0.8914], ["Sn", "4e", 0, 0.801, 0.25], ["Sn", "8f", 0.1081, 0.3373, 0.4706], ["Sn", "8f", 0.2137, 0.1556, 0.1429]], "relaxed_in": "r²SCAN", "starting_structure": "a measured one from the Crystallography Open Database"}, "values": {"lines_allowed_by_symmetry": 30, "strongest_line_cm-1": null, "strongest_line_percent_of_area": null, "strongest_line_efficiency_1e-9_per_cm_per_sr": null, "total_efficiency_1e-9_per_cm_per_sr": null, "lines": [{"frequency_cm-1": 58, "symmetry": "Bg", "kinetic_energy_and_motion": "Sn 62%, Cu 38%"}, {"frequency_cm-1": 105, "symmetry": "Ag", "kinetic_energy_and_motion": "Sn 72%, Cu 28%"}, {"frequency_cm-1": 117, "symmetry": "Ag", "kinetic_energy_and_motion": "Sn 66%, Cu 34%"}, {"frequency_cm-1": 144, "symmetry": "Ag", "kinetic_energy_and_motion": "Cu 74%, Sn 26%"}, {"frequency_cm-1": 150, "symmetry": "Ag", "kinetic_energy_and_motion": "Cu 70%, Sn 30%"}, {"frequency_cm-1": 154, "symmetry": "Ag", "kinetic_energy_and_motion": "Cu 66%, Sn 34%"}, {"frequency_cm-1": 178, "symmetry": "Ag", "kinetic_energy_and_motion": "Cu 62%, Sn 38%"}, {"frequency_cm-1": 183, "symmetry": "Ag", "kinetic_energy_and_motion": "Cu 72%, Sn 28%"}, {"frequency_cm-1": 194, "symmetry": "Ag", "kinetic_energy_and_motion": "Cu 61%, Sn 39%"}, {"frequency_cm-1": 218, "symmetry": "Ag", "kinetic_energy_and_motion": "Cu 83%, Sn 17%"}], "other_lines_cm-1": [65, 70, 74, 80, 84, 85, 89, 96, 96, 101, 102, 108], "optical_modes_by_where_symmetry_allows_them": {"Raman": "14Ag + 16Bg", "infrared": "16Au + 17Bu"}}, "ground_state": {"method": "r²SCAN", "program": "dft", "energy_above_hull_meV_per_atom": 19, "magnetic_order": "none"}, "notes_on_the_results": {"notes": ["Of the 30 lines, 10 are described in full, and 8 of the highest aren't listed at all.", "In r²SCAN the crystal has no gap, so any laser would be in resonance.", "A separate calculation of its harmonic spectrum, by frozen waves, found no imaginary mode at its own wavevectors."]}, "run_times": {"this_property": ["r²SCAN DFPT Γ-point phonons with their ground state (22 atoms, 256 k-points): 5.3 h on 16 vCPUs (AMD EPYC)."]}}